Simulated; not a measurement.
{"formula": "C14H12ClN3OS", "space_group": "P-1", "property": "electric field gradients and quadrupole couplings", "method": {"name": "r²SCAN+rVV10", "program": "dft", "known_error": "In our tests on 74 crystals, 83 quadrupole couplings of various elements lay typically 10% from the measured ones, and within 25% four times in five, though small ones can be far off."}, "notes": ["The gradients are for atoms at rest. Vzz is the tensor's principal value of largest size. A coupling is the size of eQVzz/h, for the isotope's tabulated quadrupole moment Q (Stone, IAEA, INDC(NDS)-0833, 2021). A site's number counts its element's sites in the structure's order.", "Our tests had no ²H, and no ¹⁴N in a molecule. Where water or a CH₃, NH₃ or NH₄ group turns, a measured coupling is an average, and can be far smaller.", "The remaining notes are on the crystal's structure and ground state.", "In a crystal of molecules, the gap in r²SCAN+rVV10 was typically 35 to 45% narrower than by G₀W₀ in our tests."], "caution": "Some of these results are doubtful; see the notes after them.", "structure": {"cell": {"a": 8.138, "b": 8.899, "c": 9.889, "alpha": 80.49, "beta": 65.38, "gamma": 85.59}, "sites": [["C", "2i", 0, 0.3399, 0.176], ["C", "2i", 0.0053, 0.7116, 0.9465], ["C", "2i", 0.0951, 0.7426, 0.6821], ["C", "2i", 0.1015, 0.8419, 0.9256], ["C", "2i", 0.1393, 0.7568, 0.4134], ["C", "2i", 0.1879, 0.92, 0.7809], ["C", "2i", 0.2727, 0.9988, 0.2473], ["C", "2i", 0.2851, 0.0653, 0.7531], ["C", "2i", 0.3036, 0.1981, 0.3914], ["C", "2i", 0.3458, 0.1434, 0.2562], ["C", "2i", 0.3729, 0.3351, 0.3928], ["C", "2i", 0.461, 0.2271, 0.1213], ["C", "2i", 0.4651, 0.638, 0.8785], ["C", "2i", 0.4885, 0.4153, 0.2573], ["H", "2i", 0.0662, 0.3496, 0.9416], ["H", "2i", 0.0337, 0.5841, 0.5814], ["H", "2i", 0.0766, 0.4391, 0.164], ["H", "2i", 0.1126, 0.8816, 0.0192], ["H", "2i", 0.1971, 0.1618, 0.7418], ["H", "2i", 0.2122, 0.1375, 0.4978], ["H", "2i", 0.2338, 0.9254, 0.4716], ["H", "2i", 0.3184, 0.075, 0.8473], ["H", "2i", 0.3369, 0.3794, 0.4972], ["H", "2i", 0.3715, 0.5758, 0.9827], ["H", "2i", 0.4075, 0.0732, 0.6488], ["H", "2i", 0.497, 0.1834, 0.0166], ["O", "2i", 0.2677, 0.9734, 0.1321], ["N", "2i", 0.094, 0.6879, 0.5575], ["N", "2i", 0.1852, 0.8696, 0.661], ["N", "2i", 0.2148, 0.8973, 0.3813], ["S", "2i", 0.0961, 0.6675, 0.2955], ["Cl", "2i", 0.4243, 0.413, 0.7421]], "relaxed_in": "r²SCAN+rVV10", "starting_structure": "a measured one from the Crystallography Open Database"}, "values": {"sites": {"C1": {"Vzz_1e21_V_per_m2": 2.04, "asymmetry": 0.46}, "C2": {"Vzz_1e21_V_per_m2": 3.84, "asymmetry": 0.09}, "C3": {"Vzz_1e21_V_per_m2": -2.4, "asymmetry": 0.23}, "C4": {"Vzz_1e21_V_per_m2": 2.82, "asymmetry": 0.17}, "C5": {"Vzz_1e21_V_per_m2": 2.24, "asymmetry": 0.92}, "C6": {"Vzz_1e21_V_per_m2": 3.05, "asymmetry": 0.79}, "C7": {"Vzz_1e21_V_per_m2": 3.25, "asymmetry": 0.88}, "C8": {"Vzz_1e21_V_per_m2": 0.78, "asymmetry": 0.51}, "C9": {"Vzz_1e21_V_per_m2": 3.01, "asymmetry": 0.03}, "C10": {"Vzz_1e21_V_per_m2": 2.01, "asymmetry": 0.68}, "C11": {"Vzz_1e21_V_per_m2": 2.57, "asymmetry": 0.24}, "C12": {"Vzz_1e21_V_per_m2": 3.53, "asymmetry": 0.17}, "C13": {"Vzz_1e21_V_per_m2": 2.59, "asymmetry": 0.28}, "C14": {"Vzz_1e21_V_per_m2": -3.77, "asymmetry": 0.54}, "H1": {"Vzz_1e21_V_per_m2": 2.85, "asymmetry": 0.04, "isotope": "2H", "quadrupole_coupling_size_MHz": 0.197, "highest_NQR_line_MHz": 0.15}, "H2": {"Vzz_1e21_V_per_m2": 2.97, "asymmetry": 0.21, "isotope": "2H", "quadrupole_coupling_size_MHz": 0.205, "highest_NQR_line_MHz": 0.165}, "H3": {"Vzz_1e21_V_per_m2": 2.89, "asymmetry": 0.08, "isotope": "2H", "quadrupole_coupling_size_MHz": 0.2, "highest_NQR_line_MHz": 0.154}, "H4": {"Vzz_1e21_V_per_m2": 2.76, "asymmetry": 0.07, "isotope": "2H", "quadrupole_coupling_size_MHz": 0.191, "highest_NQR_line_MHz": 0.146}, "H5": {"Vzz_1e21_V_per_m2": 2.68, "asymmetry": 0.02, "isotope": "2H", "quadrupole_coupling_size_MHz": 0.185, "highest_NQR_line_MHz": 0.14}, "H6": {"Vzz_1e21_V_per_m2": 2.83, "asymmetry": 0.07, "isotope": "2H", "quadrupole_coupling_size_MHz": 0.195, "highest_NQR_line_MHz": 0.15}, "H7": {"Vzz_1e21_V_per_m2": 2.38, "asymmetry": 0.26, "isotope": "2H", "quadrupole_coupling_size_MHz": 0.164, "highest_NQR_line_MHz": 0.134}, "H8": {"Vzz_1e21_V_per_m2": 2.74, "asymmetry": 0.04, "isotope": "2H", "quadrupole_coupling_size_MHz": 0.189, "highest_NQR_line_MHz": 0.144}, "H9": {"Vzz_1e21_V_per_m2": 2.86, "asymmetry": 0.07, "isotope": "2H", "quadrupole_coupling_size_MHz": 0.198, "highest_NQR_line_MHz": 0.152}, "H10": {"Vzz_1e21_V_per_m2": 2.89, "asymmetry": 0.06, "isotope": "2H", "quadrupole_coupling_size_MHz": 0.2, "highest_NQR_line_MHz": 0.152}, "H11": {"Vzz_1e21_V_per_m2": 2.81, "asymmetry": 0.03, "isotope": "2H", "quadrupole_coupling_size_MHz": 0.194, "highest_NQR_line_MHz": 0.147}, "H12": {"Vzz_1e21_V_per_m2": 2.82, "asymmetry": 0.05, "isotope": "2H", "quadrupole_coupling_size_MHz": 0.195, "highest_NQR_line_MHz": 0.149}, "O": {"Vzz_1e21_V_per_m2": -16.5, "asymmetry": 0.07, "isotope": "17O", "quadrupole_coupling_size_MHz": 10.2, "highest_NQR_line_MHz": 3.07}, "N1": {"Vzz_1e21_V_per_m2": -6.92, "asymmetry": 0.48, "isotope": "14N", "quadrupole_coupling_size_MHz": 3.42, "highest_NQR_line_MHz": 2.98}, "N2": {"Vzz_1e21_V_per_m2": -7.88, "asymmetry": 0.12, "isotope": "14N", "quadrupole_coupling_size_MHz": 3.89, "highest_NQR_line_MHz": 3.04}, "N3": {"Vzz_1e21_V_per_m2": -5.36, "asymmetry": 0.87, "isotope": "14N", "quadrupole_coupling_size_MHz": 2.65, "highest_NQR_line_MHz": 2.56}, "S": {"Vzz_1e21_V_per_m2": 20.3, "asymmetry": 0.91, "isotope": "33S", "quadrupole_coupling_size_MHz": 34.1, "highest_NQR_line_MHz": 19.2}, "Cl": {"Vzz_1e21_V_per_m2": 34.3, "asymmetry": 0.13, "Vzz_axis": "towards a neighbouring C", "isotope": "35Cl", "quadrupole_coupling_size_MHz": 67.8, "highest_NQR_line_MHz": 34.0}}}, "ground_state": {"method": "r²SCAN+rVV10", "program": "dft", "energy_above_hull_meV_per_atom": 232, "magnetic_order": "none"}, "notes_on_the_results": {"notes": ["By Löwdin's projections, Cl's p orbital along the axis of Vzz holds 1.28 electrons, and the two across it 1.93 each on average. These counts move charge from anions to cations, so they compare only between sites with like neighbours, and to about 0.03 electron. In our tests such counts followed large changes of a gradient, but not always those of about 10%.", "Where the asymmetry is near 1, Vzz's sign and axis say little."]}, "run_times": {"this_property": ["r²SCAN+rVV10 single point with electric field gradients (64 atoms, 72 k-points): 25 s on 16 vCPUs (AMD EPYC).", "r²SCAN+rVV10 single point (64 atoms, 72 k-points): 50 s on 16 vCPUs (AMD EPYC).", "Together these used 20 vCPU-minutes."]}}